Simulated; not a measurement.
{"formula": "C6H10Cu2N20", "space_group": "P2_1/c", "property": "magnetic ground state among collinear orders", "method": {"name": "r²SCAN+rVV10", "program": "dft", "known_error": "On insulators without a U in our tests, it told rightly whether a magnet has a net moment or is an antiferromagnet in 124 of 135, missed measured ordered moments by 0.4 μB on average, and gave an order to 9 of 22 that really have none. Its competing phases and elements may have used any of our builds. Put on one zero, their energies agreed within 0.13 meV per atom in nine of ten, but about one magnetic run in fifty ended in another state."}, "notes": ["The moments are spins alone, and a site's is that within a sphere whose radius is about 0.4 of its atom's shortest bond.", "A label such as N1 counts that element's sites, in the structure's order.", "r²SCAN makes azides too stable beside N₂. So an azide can seem stable though the real one would release energy by giving off N₂.", "Without a U, the gap in r²SCAN+rVV10 of a compound with moments on an open d shell can be several times too narrow."], "caution": "Some of these results are doubtful; see the notes after them.", "structure": {"cell": {"a": 11.931, "b": 6.164, "c": 10.721, "beta": 96.7}, "sites": [["Cu", "4e", 0.0522, 0.0441, 0.3756], ["C", "4e", 0.2238, 0.0904, 0.2029], ["C", "4e", 0.3969, 0.1421, 0.0964], ["C", "4e", 0.4758, 0.5338, 0.5599], ["N", "4e", 0.0163, 0.6679, 0.2886], ["N", "4e", 0.0657, 0.5415, 0.3594], ["N", "4e", 0.0953, 0.5648, 0.0512], ["N", "4e", 0.1134, 0.079, 0.9293], ["N", "4e", 0.1857, 0.5755, 0.1147], ["N", "4e", 0.2025, 0.0242, 0.3147], ["N", "4e", 0.2702, 0.5861, 0.1771], ["N", "4e", 0.3024, 0.5305, 0.8795], ["N", "4e", 0.3343, 0.0773, 0.1995], ["N", "4e", 0.3825, 0.0018, 0.3106], ["H", "4e", 0.1631, 0.1421, 0.1263], ["H", "4e", 0.3324, 0.1794, 0.0187], ["H", "4e", 0.4299, 0.6872, 0.5455], ["H", "4e", 0.4426, 0.2912, 0.124], ["H", "4e", 0.4559, 0.0574, 0.864]], "relaxed_in": "r²SCAN+rVV10", "starting_structure": "a measured one from the Crystallography Open Database"}, "values": {"magnetic_order": "antiferromagnetic", "kind_of_order_is_decided_in_this_method": false, "net_moment_μB_per_formula_unit": 0.0, "site_moments_μB": {"Cu": [0.58, -0.58], "N1": [0.03, -0.03], "N4": [0.04, -0.04], "N6": [0.04, -0.04]}, "list_of_orders": [{"order": "spins opposed in none of the Cu–Cu pairs at 3.09 Å, none at 4.19 Å and all at 10.75 Å", "energy_meV_per_magnetic_atom": 0.0}, {"order": "parallel spins", "energy_meV_per_magnetic_atom": 0}, {"order": "spins opposed in all of the Cu–Cu pairs at 3.09 Å, none at 4.19 Å and none at 10.75 Å", "energy_meV_per_magnetic_atom": 1.2}, {"order": "the ground state's order (spins opposed in all of the Cu–Cu pairs at 3.09 Å, none at 4.19 Å and all at 10.75 Å)", "energy_meV_per_magnetic_atom": 1.2}]}, "ground_state": {"method": "r²SCAN+rVV10", "program": "dft", "energy_above_hull_meV_per_atom": 403}, "notes_on_the_results": {"notes": ["The formula unit of a net moment is C3H5CuN10.", "By their coarse meshes of k-points, the list's energies can be several meV off.", "The magnetic order is undecided, since the lowest states are too close to rank with confidence. One of them has a net moment of 1.0 μB per formula unit, and the values are for another. Spins are opposed in all of the Cu–Cu pairs at 3.12 Å and in none at 4.19 Å. The spins form alternating (012) layers, 1.7 to 2.4 Å apart.", "This is the lowest state found from 17 collinear starts. The list's distances and energies, per Cu, are from rougher runs with fewer k-points, on the structure relaxed from parallel spins. With the two compared states relaxed and with the full k-points, this state lies 0.6 meV per Cu below parallel spins. The order that is lowest in the list has no final run to set against this one, so the pattern of the opposed spins is in doubt. The gap depends on the order: in r²SCAN+rVV10 and on the same k-points, another state, with a net moment of 1.0 μB per formula unit, has a gap that is 0.11 eV narrower. The list leaves out further states, from +5.1 up."]}}